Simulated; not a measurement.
{"formula": "Tb4HfAl15", "space_group": "R-3m", "property": "orbital make-up of the electronic states", "method": {"name": "r²SCAN, with Löwdin's projections of the states", "program": "our DFT code", "known_error": "In our tests on 61 crystals, our DFT code and VASP agreed within 0.05 eV on a centre and 1 point on a share nine times in ten, but another choice of orbitals often changes a share by 10 to 60% of itself, and typically moves a centre by 0.1 eV, or by 0.3 for an early metal's d and 0.7 for a metal's p."}, "notes": ["Our DFT code projects the states on free atoms' orbitals, made orthogonal by Löwdin's method, and our own script averages over energy, so counts and shares are approximate.", "A shell's centre is the mean energy of the middle 80% of its filled states, over all its element's atoms, and its marks are the means around their 10% and 90% points. Its count includes its share of the bonds, so a formally empty shell has one too.", "Energies are from the Fermi level, and states are counted down to −17 eV. A shell may have gaps between its marks, so its centre is a mean and needn't be a level. Weight in a distant band can pull a mark far out, and the centre too.", "Densities of states are of both spins, and are converged to about 5%, except beside narrow peaks and in dips. Those at the Fermi level are averaged over about 0.1 eV, so beside a steep edge they take in its tail.", "The rest of the states lies in shells that aren't named, such as most elements' outer s, or in no orbital, as between the atoms. Most metals' empty p shells aren't projected on, so their neighbours' counts and shares take in part of that weight.", "The d shell of Tb is wide enough to take in part of the neighbours' states, so its weight in the filled states and at the Fermi level can be too high.", "These states are calculated without spin–orbit coupling, which would split Hf 5d.", "The remaining notes are on the crystal's structure and ground state.", "Tb is calculated as trivalent, with its 4f electrons held in the core, so their moment and levels are left out. Its PAW file is pslibrary's, regenerated with an added f projector that was set by agreement with VASP.", "The ground state's values with spin–orbit coupling are our DFT code's without it, plus the changes that VASP finds in r²SCAN, since our DFT code can't add it with our PAW files that hold 4f electrons in the core."], "structure": {"cell": {"a": 6.01, "c": 35.789}, "sites": [["Tb", "6c", 0, 0, 0.131], ["Tb", "6c", 0, 0, 0.3997], ["Hf", "3a", 0, 0, 0], ["Al", "9e", 0.5, 0, 0], ["Al", "18h", 0.1523, 0.8477, 0.7309], ["Al", "18h", 0.1648, 0.8352, 0.2]], "relaxed_in": "r²SCAN", "starting_structure": "a calculated one from the Materials Project"}, "values": {"filled_shells": {"Tb 5d": {"electrons_per_atom": 2.8, "centre_eV": -2.58, "lower_mark_eV": -5.8, "upper_mark_eV": -0.7}, "Hf 5d": {"electrons_per_atom": 3.3, "centre_eV": -2.53, "lower_mark_eV": -5.4, "upper_mark_eV": -0.6}, "Al 3p": {"electrons_per_atom": 2.0, "centre_eV": -3.45, "lower_mark_eV": -7.4, "upper_mark_eV": -1.0}}, "states_at_the_fermi_level_per_eV_per_atom": 0.26, "mean_states_per_eV_per_atom_in_ranges_from_the_fermi_level": {"−1.5 to 0 eV": 0.32, "−0.3 to 0 eV": 0.25, "0 to 0.3 eV": 0.29, "0 to 1.5 eV": 0.43}, "shares_at_the_fermi_level_percent": {"Al 3p": 44, "Tb 5d": 27, "Hf 5d": 8, "the rest": 21}, "states_at_the_fermi_level_per_eV_per_atom_of_its_element": {"Tb 5d": 0.35, "Hf 5d": 0.44, "Al 3p": 0.15}}, "ground_state": {"method": "r²SCAN", "program": "our DFT code", "energy_above_hull_meV_per_atom": 38, "magnetic_order_without_4f_moments": "none"}, "notes_on_the_results": {"notes": ["Within 1.5 eV of the Fermi level the density of states, per eV and atom and averaged over about 0.1 eV, is highest (0.64) at +1.30 eV. Within 1.5 eV of the Fermi level it is lowest (0.24) at −0.15 eV."]}, "run_times": {"this_property": ["Our DFT code, r²SCAN single point with density of states (20 atoms, 7×7×7 k-mesh, 13×13×13 k-mesh for the density of states): 60 s on 16 vCPUs (AMD EPYC)."]}}